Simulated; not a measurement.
{"formula": "Fe2AsP3", "space_group": "Pm", "property": "band gap", "method": {"name": "HSE06, without phonons or spin–orbit coupling, but for the values that name the coupling", "program": "dft", "known_error": "In our tests on eight compounds of Cr, Fe, Co or Ni without moments, HSE06's gap was always wider than the measured one, by 0.5 to 2.3 eV, about as much as it lay above plain r²SCAN's."}, "notes": ["If this gap lies between the filled and the empty d levels of Fe, HSE06 may overstate it, since in pyrite it sets such levels over 1 eV farther apart than GW does (Zhang and Jiang, 2021, Front. Chem. 9, 747972).", "HSE06's band edges were sought on its k-mesh, at points where the ground state's bands lie at or near their edges, and where its own levels pointed to a narrower gap. So a place that symmetry doesn't fix is usually taken from those bands, and is only rough.", "Coordinates of k are in the reciprocal axes of the conventional cell.", "The remaining notes are on the crystal's structure and ground state.", "r²SCAN puts the magnetic metals Cr, Fe and Co too low in energy beside many of their compounds, so one that has been made can seem unstable, most of all where that element is among its competing phases."], "structure": {"cell": {"a": 5.01, "b": 2.759, "c": 5.72, "beta": 90.67}, "sites": [["Fe", "1a", 0, 0, 0], ["Fe", "1b", 0.4839, 0.5, 0.5139], ["As", "1a", 0.8254, 0, 0.3768], ["P", "1a", 0.1757, 0, 0.6466], ["P", "1b", 0.3236, 0.5, 0.1382], ["P", "1b", 0.6671, 0.5, 0.8777]], "relaxed_in": "r²SCAN", "starting_structure": "a calculated one from the Open Quantum Materials Database"}, "values": {"band_gap_eV": 1.32, "gap_type": "indirect", "valence_top_at": "zone-boundary point k = (0.5, 0.5, −0.5)", "conduction_bottom_at": "near k = (0, 0.26, 0)", "least_direct_gap_eV": 1.85, "least_direct_gap_at": "zone-boundary point k = (0, 0.5, 0.5)", "band_gap_with_spin_orbit_eV": 1.3}, "ground_state": {"method": "r²SCAN", "program": "dft", "energy_above_hull_meV_per_atom": 29, "band_gap_eV": 0.52, "magnetic_order": "none"}, "notes_on_the_results": {"notes": ["The gap with spin–orbit coupling is HSE06's, less the 0.02 eV that the coupling takes from the gap in r²SCAN on this structure."]}, "run_times": {"this_property": ["HSE06 single point with band energies (6 atoms, 200 k-points, bands at 9 k-points): 23 s on 16 vCPUs (AMD EPYC).", "r²SCAN+SOC single point with band energies (6 atoms, 192 k-points, with a search for the band edges over many further k-points): 17 s on 16 vCPUs (AMD EPYC).", "Together these used 11 vCPU-minutes.", "Of these, the runs added for a study of the band edges with spin–orbit coupling (methods run: r²SCAN+SOC) used 4.5 vCPU-minutes.", "A calculation may also rest on runs that weren't added for it."]}}